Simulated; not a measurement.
{"material": "amorphous SiO₂/largely crystalline HfO₂ with an oxide layer of 75% Ca and 25% Sc", "family": "dipole layers between amorphous silica and largely crystalline hafnia", "design": {"dopant": "Ca", "codopant": "Sc", "share": 25}, "added_cations_1e14_per_cm2": {"Ca": 5.44, "Sc": 1.81}, "method": "Learned potentials made this structure. NEP89 quenched the two films, and PET-MAD relaxed them, and then, with every mass set to 25 u, melted the middle of the stack at 5000 K, held it at 3200 K for 4.5 ps, cooled it to 1400 K in 9 ps and then to 100 K, and relaxed it. r²SCAN at 500 eV (PAW, Γ point, dipole correction) then relaxed it for up to 12 steps, towards 0.12 eV/Å. Atoms tagged 0 stayed where the potentials put them, and those tagged 2 moved as one body. The undoped stacks' and crystalline oxides' values were calculated beforehand in the DFT code, with the same PAW files. A threshold shift is the vacuum step of a blank, which is the same stack with a layer of HfO₂, less this stack's.", "check_against_measurements": "This method missed its check: for six elements, differences between mean shifts were 0.32 V off, where 0.25 was allowed and predicting no change gives 0.44. That supports a large change's direction, and not its size. The other quantities are unchecked. No measured shift was compared for Ca. Measured with Sc alone, in other stacks: −0.05 V for a whole film of its oxide, with fixed charge taken out (Adachi et al., ECS Transactions 11(4), 157, 2007).", "limits": "There is no silicon channel, gate metal or fixed charge, and the layer was put at the interface by hand. The potentials have no explicit long-range electrostatics. PET-MAD's energies favour large dipoles more than r²SCAN's do, so it probably exaggerates differences between layers. The slab's free faces can set its gap. The melt's height is fixed by an assumed volume for each oxide, which the added thickness mostly repeats.", "note": "This is one small glass. Its step scatters from glass to glass by 0.6 to 1.2 V, depending on the layer, so only the mean of many is a prediction. A state's shares are as the DFT code divides it among the atoms, and another division would give other shares.", "zero_of_the_shifts": "The blank only adds HfO₂ to HfO₂, which should shift nothing, yet its vacuum step lies 0.26 ± 0.05 V from that of the stack with no layer, for an unknown cause. So the zero of these shifts is unsure by about that much, and those from the blank were mostly more negative than the measured ones.", "threshold_shift_of_all_cells_V": {"mean": -0.64, "standard_error": 0.078, "cells": 128, "mean_from_the_stack_with_no_layer": -0.376}, "r2SCAN": {"vacuum_step_hafnia_less_silica_eV": -2.438, "slab_gap_eV": 3.579, "highest_filled_state_shares": {"Si": 0.02, "O": 0.96, "Hf": 0.0, "Sc": 0.0, "Ca": 0.02}, "lowest_empty_state_shares": {"Si": 0.0, "O": 0.39, "Hf": 0.59, "Sc": 0.02, "Ca": 0.0}, "threshold_shift_V": 1.045, "largest_force_left_eV_per_angstrom": 0.052, "dopants": {"Ca": {"effective_coordination_number": 4.59, "oxygen_bond_angstrom": 2.375, "share_of_its_oxygens_on_Si": 0.41, "share_of_its_oxygens_on_Hf": 0.68}, "Sc": {"effective_coordination_number": 5.11, "oxygen_bond_angstrom": 2.098, "share_of_its_oxygens_on_Si": 0.36, "share_of_its_oxygens_on_Hf": 0.64}}, "Si_O_Si_bridges": 43, "oxygens_on_one_Si": 10, "O_O_bonds": 0}, "structure_from_the_learned_potentials": {"cell_angstrom": [10.5, 10.5, 29.0], "elements": "Si O O O O O O O O O Si Si O Si O O O O O Si O O Si Si Si O O Si O O O O O Si Si Si Si O O O Si O Si O O Si O Si O O O O O O O Si Si O O Si O Si Si O O Si O O O O O Si Hf Hf O Hf Hf O O O Hf O Hf O O O O O O O O O O O Hf Hf O O O O O O O O O O O Hf O O O Hf O Hf Hf O Hf O O Hf O Hf Hf O O Hf O O Hf O O Hf Hf O Hf O O O Hf O Hf O O Hf Sc O O Ca O O O Ca Sc O Ca O Ca O Ca O Ca", "tags": "01001000000011111010000110011010001111010101011010101011001001100001111011121212221222222221112211222112122112121211121212221112211121211112122111111111111111111", "positions_angstrom": [[1.001, 0.464, 6.424], [0.572, 9.175, 10.314], [0.733, 9.462, 5.798], [10.414, 1.648, 6.083], [0.462, 7.446, 12.538], [9.079, 9.995, 8.761], [3.467, 5.588, 7.636], [7.79, 6.24, 5.436], [2.524, 7.428, 5.811], [0.857, 7.606, 7.749], [3.625, 1.691, 6.888], [9.263, 5.832, 6.019], [0.021, 9.94, 12.786], [3.256, 10.484, 11.762], [0.084, 8.836, 15.292], [0.222, 2.341, 12.688], [8.008, 6.756, 11.334], [1.061, 4.887, 7.986], [2.122, 1.004, 11.217], [0.24, 6.236, 8.379], [2.949, 3.075, 7.375], [9.174, 3.035, 8.116], [0.988, 7.881, 6.147], [9.087, 5.731, 10.737], [2.42, 4.142, 11.113], [4.939, 6.402, 5.488], [7.831, 2.153, 6.058], [0.77, 1.924, 11.243], [10.334, 6.402, 9.92], [4.55, 7.909, 7.568], [5.114, 2.088, 10.21], [6.599, 3.22, 8.116], [0.977, 0.293, 8.03], [2.572, 4.368, 8.249], [10.228, 10.17, 14.407], [0.043, 10.378, 9.328], [0.675, 5.839, 12.642], [7.357, 9.144, 10.663], [10.41, 6.859, 5.426], [6.01, 7.781, 12.532], [3.802, 6.824, 6.603], [7.66, 2.492, 10.422], [9.294, 2.764, 6.492], [8.224, 4.811, 9.757], [5.089, 1.95, 6.22], [6.704, 7.694, 11.114], [3.218, 4.338, 9.73], [7.906, 3.385, 9.093], [1.126, 3.331, 10.526], [3.947, 0.714, 8.121], [3.885, 0.559, 13.15], [9.305, 6.053, 7.643], [10.249, 1.159, 10.267], [6.349, 5.993, 7.598], [1.954, 5.585, 11.678], [6.284, 2.561, 11.287], [7.565, 9.588, 9.092], [6.233, 4.165, 5.661], [0.894, 5.198, 14.119], [6.339, 5.727, 5.991], [6.504, 0.295, 8.866], [4.978, 0.686, 9.402], [0.865, 8.887, 11.906], [2.498, 0.951, 5.976], [7.126, 8.416, 8.073], [6.422, 2.822, 6.529], [9.533, 4.225, 5.766], [9.812, 5.125, 12.052], [5.748, 7.176, 9.903], [6.266, 1.546, 12.552], [4.342, 10.19, 10.557], [5.906, 7.376, 8.303], [1.883, 5.176, 18.935], [9.746, 2.841, 17.664], [10.027, 1.643, 19.494], [8.789, 7.05, 23.145], [5.746, 8.173, 19.507], [1.785, 8.304, 21.561], [5.035, 6.759, 18.333], [1.788, 0.33, 21.755], [3.538, 9.716, 22.044], [5.288, 8.304, 21.562], [5.05, 7.84, 16.354], [0.041, 5.9, 23.568], [3.538, 3.093, 23.516], [8.788, 5.578, 21.759], [0.038, 8.34, 23.517], [5.286, 3.054, 21.559], [7.034, 3.092, 23.515], [7.037, 8.342, 23.52], [3.539, 0.653, 23.569], [5.804, 3.933, 12.009], [7.45, 6.978, 19.421], [0.792, 0.876, 14.842], [3.538, 4.465, 22.044], [0.038, 9.715, 22.047], [6.443, 1.725, 18.992], [3.496, 4.484, 19.915], [0.039, 3.092, 23.513], [7.037, 0.653, 23.574], [1.788, 3.055, 21.559], [7.225, 9.659, 19.986], [0.016, 5.485, 19.855], [3.539, 5.902, 23.571], [9.528, 7.401, 17.68], [8.787, 8.304, 21.562], [5.29, 0.329, 21.755], [0.988, 3.004, 14.371], [4.33, 6.231, 15.234], [5.287, 5.579, 21.756], [3.768, 9.282, 19.877], [7.038, 9.715, 22.049], [3.381, 9.066, 16.837], [1.79, 7.05, 23.143], [3.963, 4.42, 15.998], [1.94, 0.177, 18.404], [8.168, 0.841, 19.391], [8.787, 0.328, 21.76], [6.688, 4.436, 19.904], [5.289, 1.8, 23.143], [5.746, 9.341, 17.913], [8.788, 1.8, 23.144], [5.288, 7.05, 23.145], [7.036, 5.903, 23.569], [5.493, 3.677, 14.822], [5.145, 3.19, 19.467], [10.258, 3.202, 15.854], [0.039, 0.653, 23.57], [1.789, 1.802, 23.142], [1.114, 3.344, 18.488], [10.456, 9.134, 19.926], [1.849, 8.896, 19.295], [7.037, 4.466, 22.044], [6.877, 6.727, 16.459], [0.039, 4.466, 22.043], [4.543, 1.233, 16.522], [5.296, 4.06, 17.567], [6.012, 9.024, 15.2], [9.478, 7.227, 19.576], [1.791, 5.58, 21.752], [6.857, 5.514, 18.05], [3.534, 8.343, 23.514], [8.787, 3.054, 21.56], [4.131, 0.15, 18.051], [1.624, 1.81, 19.632], [8.222, 4.068, 17.614], [2.472, 9.097, 12.14], [6.588, 2.249, 16.486], [3.69, 1.728, 19.393], [1.642, 7.17, 18.507], [2.899, 2.969, 15.0], [8.242, 8.733, 16.178], [4.585, 2.597, 13.352], [2.358, 5.164, 17.014], [2.916, 0.17, 15.172], [8.622, 10.365, 14.564], [5.92, 5.671, 13.495], [8.527, 1.149, 17.463], [6.707, 9.948, 13.272], [3.057, 3.381, 12.365], [0.851, 6.953, 16.169]]}, "structure_after_r2SCAN": {"cell_angstrom": [10.5, 10.5, 29.0], "elements": "Si O O O O O O O O O Si Si O Si O O O O O Si O O Si Si Si O O Si O O O O O Si Si Si Si O O O Si O Si O O Si O Si O O O O O O O Si Si O O Si O Si Si O O Si O O O O O Si Hf Hf O Hf Hf O O O Hf O Hf O O O O O O O O O O O Hf Hf O O O O O O O O O O O Hf O O O Hf O Hf Hf O Hf O O Hf O Hf Hf O O Hf O O Hf O O Hf Hf O Hf O O O Hf O Hf O O Hf Sc O O Ca O O O Ca Sc O Ca O Ca O Ca O Ca", "tags": "01001000000011111010000110011010001111010101011010101011001001100001111011121212221222222221112211222112122112121211121212221112211121211112122111111111111111111", "positions_angstrom": [[1.001, 0.464, 6.424], [0.582, 9.153, 10.287], [0.733, 9.462, 5.798], [10.414, 1.648, 6.083], [0.474, 7.434, 12.525], [9.079, 9.995, 8.761], [3.467, 5.588, 7.636], [7.79, 6.24, 5.436], [2.524, 7.428, 5.811], [0.857, 7.606, 7.749], [3.625, 1.691, 6.888], [9.263, 5.832, 6.019], [0.066, 9.937, 12.753], [3.267, 10.454, 11.716], [0.136, 8.847, 15.246], [0.246, 2.329, 12.644], [8.022, 6.757, 11.34], [1.061, 4.887, 7.986], [2.145, 0.98, 11.158], [0.24, 6.236, 8.379], [2.949, 3.075, 7.375], [9.174, 3.035, 8.116], [0.988, 7.881, 6.147], [9.089, 5.724, 10.733], [2.422, 4.127, 11.08], [4.939, 6.402, 5.488], [7.831, 2.153, 6.058], [0.794, 1.904, 11.2], [10.329, 6.401, 9.92], [4.55, 7.909, 7.568], [5.11, 2.071, 10.211], [6.599, 3.22, 8.116], [0.977, 0.293, 8.03], [2.572, 4.368, 8.249], [10.252, 10.171, 14.361], [0.047, 10.364, 9.316], [0.689, 5.827, 12.604], [7.359, 9.137, 10.662], [10.41, 6.859, 5.426], [6.015, 7.768, 12.518], [3.802, 6.824, 6.603], [7.67, 2.479, 10.416], [9.294, 2.764, 6.492], [8.211, 4.81, 9.766], [5.089, 1.95, 6.22], [6.712, 7.681, 11.103], [3.247, 4.318, 9.719], [7.906, 3.385, 9.093], [1.138, 3.31, 10.479], [3.947, 0.714, 8.121], [3.881, 0.541, 13.103], [9.305, 6.053, 7.643], [10.251, 1.135, 10.261], [6.349, 5.993, 7.598], [1.947, 5.576, 11.619], [6.293, 2.542, 11.27], [7.565, 9.588, 9.092], [6.233, 4.165, 5.661], [0.94, 5.194, 14.08], [6.339, 5.727, 5.991], [6.504, 0.295, 8.866], [4.98, 0.678, 9.389], [0.883, 8.866, 11.871], [2.498, 0.951, 5.976], [7.126, 8.416, 8.073], [6.422, 2.822, 6.529], [9.533, 4.225, 5.766], [9.816, 5.113, 12.048], [5.756, 7.162, 9.9], [6.28, 1.527, 12.534], [4.365, 10.156, 10.532], [5.906, 7.376, 8.303], [1.874, 5.102, 18.826], [9.745, 2.766, 17.557], [10.045, 1.564, 19.403], [8.776, 6.966, 23.029], [5.75, 8.092, 19.399], [1.772, 8.22, 21.444], [5.052, 6.683, 18.214], [1.775, 0.245, 21.639], [3.524, 9.632, 21.928], [5.274, 8.22, 21.446], [5.088, 7.79, 16.246], [0.028, 5.816, 23.452], [3.524, 3.009, 23.4], [8.775, 5.493, 21.643], [0.025, 8.256, 23.401], [5.273, 2.969, 21.443], [7.021, 3.008, 23.399], [7.024, 8.258, 23.404], [3.526, 0.569, 23.453], [5.79, 3.907, 11.983], [7.464, 6.907, 19.296], [0.797, 0.885, 14.807], [3.525, 4.381, 21.928], [0.025, 9.63, 21.931], [6.501, 1.664, 18.926], [3.486, 4.402, 19.802], [0.025, 3.007, 23.397], [7.024, 0.568, 23.458], [1.775, 2.97, 21.443], [7.226, 9.568, 19.874], [-0.0, 5.413, 19.733], [3.525, 5.818, 23.455], [9.537, 7.322, 17.554], [8.774, 8.22, 21.446], [5.277, 0.244, 21.639], [1.014, 2.997, 14.31], [4.331, 6.193, 15.147], [5.274, 5.495, 21.64], [3.764, 9.199, 19.767], [7.024, 9.631, 21.933], [3.388, 8.994, 16.724], [1.776, 6.965, 23.026], [3.978, 4.383, 15.914], [1.945, 0.114, 18.29], [8.206, 0.735, 19.27], [8.774, 0.244, 21.644], [6.674, 4.382, 19.801], [5.275, 1.716, 23.027], [5.744, 9.267, 17.817], [8.774, 1.716, 23.028], [5.274, 6.966, 23.029], [7.023, 5.819, 23.453], [5.509, 3.643, 14.764], [5.158, 3.107, 19.352], [10.256, 3.203, 15.773], [0.025, 0.568, 23.454], [1.776, 1.717, 23.026], [1.112, 3.278, 18.379], [10.442, 9.079, 19.802], [1.843, 8.839, 19.181], [7.023, 4.382, 21.928], [6.901, 6.65, 16.345], [0.026, 4.381, 21.927], [4.581, 1.158, 16.437], [5.298, 3.993, 17.472], [6.071, 8.976, 15.123], [9.484, 7.169, 19.442], [1.777, 5.495, 21.636], [6.861, 5.44, 17.941], [3.521, 8.259, 23.398], [8.774, 2.97, 21.444], [4.135, 0.07, 17.946], [1.639, 1.748, 19.528], [8.191, 3.956, 17.502], [2.492, 9.065, 12.106], [6.621, 2.191, 16.367], [3.709, 1.645, 19.29], [1.62, 7.106, 18.427], [2.921, 2.919, 14.957], [8.276, 8.672, 16.064], [4.576, 2.567, 13.304], [2.361, 5.115, 16.921], [2.896, 0.121, 15.098], [8.647, 10.344, 14.504], [5.933, 5.65, 13.438], [8.555, 1.059, 17.345], [6.745, 9.933, 13.205], [3.026, 3.373, 12.354], [0.924, 6.928, 16.049]]}, "run_times": ["melt and quench of 2 cells with the learned potential PET-MAD, 64 runs (161 atoms): 2,062 to 7,058 s each on 4 vCPUs (AMD EPYC, Intel Xeon).", "r²SCAN relaxation, 128 runs (161 atoms): 92 to 856 s each on 16 vCPUs (AMD EPYC, Intel Xeon).", "HSE06 single point, 4 runs (161 atoms): 427 to 442 s each on 16 vCPUs (AMD EPYC)."]}